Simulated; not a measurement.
{"formula": "Ti3NbRu4", "space_group": "Pmmm", "property": "optical response and colour of a metal", "method": {"name": "r²SCAN", "program": "dft", "known_error": "In our tests on 21 metals, its reflectance near 633 nm missed the measured one by 4 percentage points in the median, but by 19 to 28 in copper, TiN and AuAl₂, and in an earlier test by 38 in VN."}, "notes": ["The spectrum is that of independent particles, without local fields or spin–orbit coupling. The free electrons' damping isn't calculated, but taken as 0.1 eV. The transitions between bands are smeared by 0.1 eV, and their lifetimes, which would smooth peaks and dips, are left out.", "A reflectance is a flat surface's at normal incidence, and the colour is that of its mirror reflection in daylight. They and ε are means over polarisations. The film is free-standing and has that mean ε, and the sunlight is AM1.5G. The sphere is far smaller than the wavelength, and a value for a range is a mean over photon energy.", "The lowest plasmon is taken as the first energy at which ε₁ rises through zero with an ε₂ under 2, or under 5 if that zero is sharp. The strongest peak of energy loss can lie far higher. Over 8 eV ε₁ often grazes zero, so the plasmon can be many eV wide, and another zero could have counted. Its energy hasn't been tested against measurement."], "values": {"unscreened_plasma_energy_of_free_electrons_eV": 4.43, "least_unscreened_plasma_energy_over_polarisations_eV": 3.88, "polarisation_of_plasmon_and_onset": "along a", "lowest_plasmon_eV": 10.79, "interband_onset_eV": null, "reflectance_percent": {"450 nm": 64, "550 nm": 58, "633 nm": 57, "650 nm": 57}, "permittivity_at_633_nm": {"ε1": 22, "ε2": 33}, "interband_ε2": {"0.5 eV": 46, "0.75 eV": 36, "1 eV": 24, "1.25 eV": 20, "1.5 eV": 21, "2 eV": 33, "3 eV": 30, "5 eV": 15}, "colour_CIELAB": {"L*": 81, "a*": 1, "b*": -4, "C*": 4}, "sunlight_absorbed_by_an_opaque_piece_percent": 43, "daylight_through_a_10_nm_film_percent": 11, "width_of_hyperbolic_range_eV": 0.0, "absorption_of_a_small_sphere_in_water_um2_per_um3": {"400 to 700 nm": 6.4, "700 to 1350 nm": 3.7}, "mean_interband_ε2_from_800_to_2500_nm": 29}, "structure": {"cell": {"a": 3.089, "b": 4.373, "c": 8.74}, "sites": [["Ti", "1a", 0, 0, 0], ["Ti", "2r", 0, 0.5, 0.2456], ["Nb", "1c", 0, 0, 0.5], ["Ru", "1f", 0.5, 0.5, 0], ["Ru", "1h", 0.5, 0.5, 0.5], ["Ru", "2s", 0.5, 0, 0.2466]], "relaxed_in": "r²SCAN", "starting_structure": "a calculated one from the Alexandria database"}, "ground_state": {"method": "r²SCAN", "program": "dft", "energy_above_hull_meV_per_atom": 14, "magnetic_order": "none"}, "notes_on_the_results": {"notes": ["The free electrons' plasma energy is 4.43 eV (4.7 along a, 4.6 along b and 3.9 along c). The plasmon is given for light polarised along a, where the crystal conducts best. That polarisation's ε₁ first rises through zero at 0.95 eV, but with an ε₂ of 28 that is too damped to count as a plasmon. The lowest zero that is sharp, or has little loss, is the plasmon at 10.79 eV.", "Up to 8 eV, the mean ε₂ of the transitions between bands has a local peak of 43 at 2.6 eV. For light polarised along a, the ε₂ of the transitions between bands is already over 1 at 0.3 eV, the lowest energy that is looked at, so no onset is given. A clear window, in which it stays under 1 just above the plasmon, is looked for only where the plasmon lies under 5 eV.", "Between 0.5 and 5 eV, a small sphere of it in water absorbs with its most prominent peak at 1.12 eV, where its cross-section for each volume is 4.2 μm² per μm³ and ε is 7.8 + 22i for the polarisation that absorbs most. By 5 eV that cross-section has risen further, to 28. The sphere's plasmon needs ε₁ near −3.5 and a small ε₂.", "From 3.59 eV to 3.75 eV, ε₁ is negative for one polarisation and positive for another, and that is the widest of several such stretches. But to count as hyperbolic it has to be larger in size than ε₂ in both, and no such range is 0.05 eV wide. Within that stretch it comes nearest at 3.68 eV, where ε is 0.43 + 25i along a, −1.0 + 26i along b and −0.20 + 25i along c."]}, "run_times": {"this_property": ["r²SCAN single point with independent-particle optics (8 atoms, 512 k-points, 137 bands, k·p interpolation between the k-points): 3.6 min on 4 vCPUs (AMD EPYC)."]}}